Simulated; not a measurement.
{"formula": "TlVO2(SO4)·3H2O", "space_group": "P2_1", "property": "spin–orbit splittings at the band edges", "method": {"name": "r²SCAN with spin–orbit coupling", "program": "dft", "known_error": "In our tests on 11 semiconductors with no atom heavier than tellurium, r²SCAN's split-off energies were typically 5% under the measured ones (in Carrier and Wei, arXiv:cond-mat/0403409), while its gaps are usually too narrow, and its spin splittings have had only one test against measurement (Sakano et al., arXiv:1205.3005)."}, "notes": ["The bands, and so the gap, were made self-consistent with spin–orbit coupling, with no atom moved.", "Coordinates of k are in the reciprocal axes of the conventional cell.", "The remaining notes are on the crystal's structure and ground state.", "In our tests on thirteen oxides of pentavalent V, the gap in r²SCAN was from 13% narrower than the measured one to 30% wider, and more often wider."], "structure": {"cell": {"a": 6.212, "b": 9.797, "c": 6.703, "beta": 107.99}, "sites": [["Tl", "2a", 0.1794, -0.0034, 0.1784], ["V", "2a", 0.123, 0.3418, 0.3765], ["H", "2a", 0.0266, 0.1083, 0.6489], ["H", "2a", 0.1906, 0.613, 0.2675], ["H", "2a", 0.2794, 0.5499, 0.6921], ["H", "2a", 0.3252, 0.4161, 0.8177], ["H", "2a", 0.3897, 0.6881, 0.076], ["H", "2a", 0.4694, 0.1968, 0.6903], ["S", "2a", 0.4141, 0.847, 0.7346], ["O", "2a", 0.0449, 0.2895, 0.137], ["O", "2a", 0.0681, 0.5538, 0.2881], ["O", "2a", 0.1821, 0.2006, 0.5164], ["O", "2a", 0.1787, 0.8725, 0.5882], ["O", "2a", 0.2258, 0.4559, 0.6887], ["O", "2a", 0.3777, 0.7097, 0.2134], ["O", "2a", 0.4402, 0.3886, 0.3977], ["O", "2a", 0.4419, 0.7019, 0.7885], ["O", "2a", 0.4609, 0.9341, 0.9186]], "relaxed_in": "r²SCAN", "starting_structure": "a calculated one from the Materials Project"}, "values": {"r²SCAN_gap_without_the_coupling_eV": 2.97, "r²SCAN_gap_with_the_coupling_eV": 2.97, "valence_top_at": "zone-boundary point k = (0, 0, 0.5)", "conduction_bottom_at": "zone-boundary point k = (0.5, 0, 0)", "valence_spin_splitting_meV": 0, "valence_spin_splitting_coefficient_α_eV_Å": "under 0.05", "conduction_spin_splitting_meV": 0, "conduction_spin_splitting_coefficient_α_eV_Å": "under 0.05"}, "ground_state": {"method": "r²SCAN", "program": "dft", "energy_above_hull_meV_per_atom": 1, "magnetic_order": "none"}, "notes_on_the_results": {"notes": ["Without the coupling, neither edge is a threefold level that lies clear of the other bands, so no split-off energy is given.", "Spins at the valence edge: the band's two branches lie within 1 meV of each other. Near the zone-boundary point k = (0, 0, 0.5) they have no splitting that is linear in k, or one with a coefficient under 0.05 eV Å.", "Spins at the conduction edge: the band's two branches lie within 1 meV of each other. Near the zone-boundary point k = (0.5, 0, 0) they have no splitting that is linear in k, or one with a coefficient under 0.05 eV Å. The fit gives about 0.022, which is too small to be resolved here."]}, "run_times": {"this_property": ["r²SCAN+SOC single point with band energies (36 atoms, 24 k-points, with a search for the band edges over many further k-points): 95 s on 16 vCPUs (AMD EPYC)."]}}